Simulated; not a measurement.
{"series": "Ions by the loss of NH2 from M(NH2)4, in the gas", "what_changes": "the central atom, M", "about": "These values are gathered from the members' own records, and the series may have further members that aren't given here. A pair of members is compared in the methods that have both. The methods disagree on it if two put it in opposite orders, each by more than any stated margin, and it's otherwise too close to tell if one is within that margin. Signs are counted likewise. A percentage is null where the mean size is within the margin. Agreement between methods doesn't show that they're right.", "quantities": [{"quantity": "the threshold at 0 K of dissociative attachment, with the electron on what is lost, in eV", "methods_and_checks": ["A threshold is the least energy that an electron has to bring for the parts at rest, with no barrier or resonance calculated, and a negative one means that the step gives out energy. Single points in PySCF, in a triple-zeta basis with diffuse functions (quadruple zeta for CCSD(T)), on ωB97X-D3(BJ) structures, with a shared spin–orbit shift and, unless the value is vertical, zero-point energy. A member may never have been made. Each ion has the lowest form that any start reached. Other isomers weren't searched for, and may lie lower. Thresholds of attachment aren't checked against measurements."], "members": [{"member": "e⁻ + Ti(NH2)4 → Ti(NH2)3 + NH2⁻", "ωB97M-V": 2.85, "PBE0-D3(BJ)": 2.98, "r²SCAN-D4": 3.12, "B2GP-PLYP-D3(BJ)": 3.08, "CCSD(T)": 3.07}, {"member": "e⁻ + Zr(NH2)4 → Zr(NH2)3 + NH2⁻", "ωB97M-V": 3.6, "PBE0-D3(BJ)": 3.56, "r²SCAN-D4": 3.48, "B2GP-PLYP-D3(BJ)": 3.61, "CCSD(T)": 3.53}, {"member": "e⁻ + Hf(NH2)4 → Hf(NH2)3 + NH2⁻", "ωB97M-V": 3.95, "PBE0-D3(BJ)": 3.87, "r²SCAN-D4": 3.81, "B2GP-PLYP-D3(BJ)": 3.95, "CCSD(T)": 3.82}, {"member": "e⁻ + V(NH2)4 → V(NH2)3 + NH2⁻", "ωB97M-V": 2.49, "PBE0-D3(BJ)": 2.65, "r²SCAN-D4": 2.88, "B2GP-PLYP-D3(BJ)": 2.8, "CCSD(T)": 2.73}, {"member": "e⁻ + Nb(NH2)4 → Nb(NH2)3 + NH2⁻", "ωB97M-V": 3.3, "PBE0-D3(BJ)": 3.33, "r²SCAN-D4": 3.28, "B2GP-PLYP-D3(BJ)": 3.35, "CCSD(T)": 3.25}, {"member": "e⁻ + Ta(NH2)4 → Ta(NH2)3 + NH2⁻", "ωB97M-V": 3.3, "PBE0-D3(BJ)": 3.46, "r²SCAN-D4": 3.4, "B2GP-PLYP-D3(BJ)": 3.29, "CCSD(T)": 3.13}, {"member": "e⁻ + Mo(NH2)4 → Mo(NH2)3 + NH2⁻", "ωB97M-V": 2.34, "PBE0-D3(BJ)": 2.3, "r²SCAN-D4": 2.28, "B2GP-PLYP-D3(BJ)": 2.4, "CCSD(T)": 2.28}, {"member": "e⁻ + Si(NH2)4 → Si(NH2)3 + NH2⁻", "ωB97M-V": 4.25, "PBE0-D3(BJ)": 4.1, "r²SCAN-D4": 4.0, "B2GP-PLYP-D3(BJ)": 4.15, "CCSD(T)": 4.16}, {"member": "e⁻ + Ge(NH2)4 → Ge(NH2)3 + NH2⁻", "ωB97M-V": 3.09, "PBE0-D3(BJ)": 3.07, "r²SCAN-D4": 2.92, "B2GP-PLYP-D3(BJ)": 3.12, "CCSD(T)": 3.14}, {"member": "e⁻ + Sn(NH2)4 → Sn(NH2)3 + NH2⁻", "ωB97M-V": 2.47, "PBE0-D3(BJ)": 2.42, "r²SCAN-D4": 2.25, "B2GP-PLYP-D3(BJ)": 2.44, "CCSD(T)": 2.49}], "agreement": {"margin": 0.05, "all methods": {"on_each_member's_sign": {"agree": 10, "disagree": 0}, "on_each_pair's_order": {"agree": 39, "disagree": 2, "too_close_to_tell": 4}}, "PBE0-D3(BJ) against ωB97M-V": {"on_each_member's_sign": {"agree": 10, "disagree": 0}, "on_each_pair's_order": {"agree": 43, "disagree": 0, "too_close_to_tell": 2}, "mean_difference": 0.01, "mean_absolute_difference_as_percent_of_the_mean_size": 2.7, "mean_absolute_difference_in_changes_between_members_as_percent_of_their_mean_size": 16.2}, "r²SCAN-D4 against ωB97M-V": {"on_each_member's_sign": {"agree": 10, "disagree": 0}, "on_each_pair's_order": {"agree": 40, "disagree": 1, "too_close_to_tell": 4}, "mean_difference": -0.022, "mean_absolute_difference_as_percent_of_the_mean_size": 5.5, "mean_absolute_difference_in_changes_between_members_as_percent_of_their_mean_size": 31.6}, "B2GP-PLYP-D3(BJ) against ωB97M-V": {"on_each_member's_sign": {"agree": 10, "disagree": 0}, "on_each_pair's_order": {"agree": 41, "disagree": 0, "too_close_to_tell": 4}, "mean_difference": 0.055, "mean_absolute_difference_as_percent_of_the_mean_size": 2.6, "mean_absolute_difference_in_changes_between_members_as_percent_of_their_mean_size": 17.4}, "CCSD(T) against ωB97M-V": {"on_each_member's_sign": {"agree": 10, "disagree": 0}, "on_each_pair's_order": {"agree": 42, "disagree": 0, "too_close_to_tell": 3}, "mean_difference": -0.004, "mean_absolute_difference_as_percent_of_the_mean_size": 3.5, "mean_absolute_difference_in_changes_between_members_as_percent_of_their_mean_size": 20.5}}}, {"quantity": "the threshold at 0 K of dissociative ionisation, in eV", "methods_and_checks": ["A threshold is the least energy that an electron has to bring for the parts at rest, with no barrier or resonance calculated, and a negative one means that the step gives out energy. Single points in PySCF, in a triple-zeta basis with diffuse functions (quadruple zeta for CCSD(T)), on ωB97X-D3(BJ) structures, with a shared spin–orbit shift and, unless the value is vertical, zero-point energy. A member may never have been made. Each ion has the lowest form that any start reached. Other isomers weren't searched for, and may lie lower. The check that follows covers only the members that are marked as within it. On 16 measured thresholds of dissociative ionisation (of halomethanes, three hydrides and three carbonyls), ωB97M-V is off by a mean of 0.25 eV (2.1%), which passes the limit of 3% that was set beforehand, as do its trends."], "members": [{"member": "e⁻ + Ti(NH2)4 → Ti(NH2)3⁺ + NH2 + 2 e⁻", "ωB97M-V": 10.01, "PBE0-D3(BJ)": 9.89, "r²SCAN-D4": 9.84, "B2GP-PLYP-D3(BJ)": 9.99, "CCSD(T)": 10.18}, {"member": "e⁻ + Zr(NH2)4 → Zr(NH2)3⁺ + NH2 + 2 e⁻", "ωB97M-V": 9.99, "PBE0-D3(BJ)": 9.82, "r²SCAN-D4": 9.76, "B2GP-PLYP-D3(BJ)": 9.99, "CCSD(T)": 10.07}, {"member": "e⁻ + Hf(NH2)4 → Hf(NH2)3⁺ + NH2 + 2 e⁻", "ωB97M-V": 10.39, "PBE0-D3(BJ)": 10.21, "r²SCAN-D4": 10.18, "B2GP-PLYP-D3(BJ)": 10.37, "CCSD(T)": 10.4}, {"member": "e⁻ + V(NH2)4 → V(NH2)3⁺ + NH2 + 2 e⁻", "ωB97M-V": 10.2, "PBE0-D3(BJ)": 10.09, "r²SCAN-D4": 10.03, "B2GP-PLYP-D3(BJ)": 10.14, "CCSD(T)": 10.24}, {"member": "e⁻ + Nb(NH2)4 → Nb(NH2)3⁺ + NH2 + 2 e⁻", "ωB97M-V": 9.76, "PBE0-D3(BJ)": 9.6, "r²SCAN-D4": 9.44, "B2GP-PLYP-D3(BJ)": 9.67, "CCSD(T)": 9.72}, {"member": "e⁻ + Ta(NH2)4 → Ta(NH2)3⁺ + NH2 + 2 e⁻", "ωB97M-V": 9.61, "PBE0-D3(BJ)": 9.43, "r²SCAN-D4": 9.27, "B2GP-PLYP-D3(BJ)": 9.52, "CCSD(T)": 9.54}, {"member": "e⁻ + Mo(NH2)4 → Mo(NH2)3⁺ + NH2 + 2 e⁻", "ωB97M-V": 9.75, "PBE0-D3(BJ)": 9.51, "r²SCAN-D4": 9.31, "B2GP-PLYP-D3(BJ)": 9.66, "CCSD(T)": 9.73}, {"member": "e⁻ + Si(NH2)4 → Si(NH2)3⁺ + NH2 + 2 e⁻", "ωB97M-V": 10.15, "PBE0-D3(BJ)": 10.06, "r²SCAN-D4": 10.0, "B2GP-PLYP-D3(BJ)": 10.1, "CCSD(T)": 10.23}, {"member": "e⁻ + Ge(NH2)4 → Ge(NH2)3⁺ + NH2 + 2 e⁻", "ωB97M-V": 9.79, "PBE0-D3(BJ)": 9.69, "r²SCAN-D4": 9.66, "B2GP-PLYP-D3(BJ)": 9.77, "CCSD(T)": 9.88}, {"member": "e⁻ + Sn(NH2)4 → Sn(NH2)3⁺ + NH2 + 2 e⁻", "note": "Sn(NH2)3⁺ keeps 2 imaginary modes, of up to 77i cm⁻¹, which pushing the atoms that way didn't remove.", "ωB97M-V": 9.7, "PBE0-D3(BJ)": 9.58, "r²SCAN-D4": 9.57, "B2GP-PLYP-D3(BJ)": 9.67, "CCSD(T)": 9.8}], "agreement": {"margin": 0.05, "all methods": {"on_each_member's_sign": {"agree": 10, "disagree": 0}, "on_each_pair's_order": {"agree": 36, "disagree": 1, "too_close_to_tell": 8}}, "PBE0-D3(BJ) against ωB97M-V": {"on_each_member's_sign": {"agree": 10, "disagree": 0}, "on_each_pair's_order": {"agree": 38, "disagree": 0, "too_close_to_tell": 7}, "mean_difference": -0.147, "mean_absolute_difference_as_percent_of_the_mean_size": 1.5, "mean_absolute_difference_in_changes_between_members_as_percent_of_their_mean_size": 18.2}, "r²SCAN-D4 against ωB97M-V": {"on_each_member's_sign": {"agree": 10, "disagree": 0}, "on_each_pair's_order": {"agree": 37, "disagree": 1, "too_close_to_tell": 7}, "mean_difference": -0.229, "mean_absolute_difference_as_percent_of_the_mean_size": 2.3, "mean_absolute_difference_in_changes_between_members_as_percent_of_their_mean_size": 39.6}, "B2GP-PLYP-D3(BJ) against ωB97M-V": {"on_each_member's_sign": {"agree": 10, "disagree": 0}, "on_each_pair's_order": {"agree": 38, "disagree": 0, "too_close_to_tell": 7}, "mean_difference": -0.047, "mean_absolute_difference_as_percent_of_the_mean_size": 0.5, "mean_absolute_difference_in_changes_between_members_as_percent_of_their_mean_size": 13.3}, "CCSD(T) against ωB97M-V": {"on_each_member's_sign": {"agree": 10, "disagree": 0}, "on_each_pair's_order": {"agree": 37, "disagree": 1, "too_close_to_tell": 7}, "mean_difference": 0.044, "mean_absolute_difference_as_percent_of_the_mean_size": 0.7, "mean_absolute_difference_in_changes_between_members_as_percent_of_their_mean_size": 29.3}}}, {"quantity": "the threshold at 0 K of dissociative attachment, with the electron on what remains, in eV", "methods_and_checks": ["A threshold is the least energy that an electron has to bring for the parts at rest, with no barrier or resonance calculated, and a negative one means that the step gives out energy. Single points in PySCF, in a triple-zeta basis with diffuse functions (quadruple zeta for CCSD(T)), on ωB97X-D3(BJ) structures, with a shared spin–orbit shift and, unless the value is vertical, zero-point energy. A member may never have been made. Each ion has the lowest form that any start reached. Other isomers weren't searched for, and may lie lower. Thresholds of attachment aren't checked against measurements."], "members": [{"member": "e⁻ + Ti(NH2)4 → Ti(NH2)3⁻ + NH2", "note": "The methods disagree on the spin of Ti(NH2)3⁻: the triplet is lower in PBE0-D3(BJ) and B2GP-PLYP-D3(BJ), by up to 0.10 eV. The relaxed Ti(NH2)3⁻ is taken as the singlet in every method. In ωB97M-V, Ti(NH2)3⁻ is a mixture of spins (⟨S²⟩ is 0.34, against 0.00 for a pure singlet), and no energy is corrected for that.", "ωB97M-V": 3.66, "PBE0-D3(BJ)": 3.73, "r²SCAN-D4": 3.8, "B2GP-PLYP-D3(BJ)": 3.95, "CCSD(T)": 3.86}, {"member": "e⁻ + Zr(NH2)4 → Zr(NH2)3⁻ + NH2", "ωB97M-V": 4.19, "PBE0-D3(BJ)": 4.07, "r²SCAN-D4": 4.03, "B2GP-PLYP-D3(BJ)": 4.06, "CCSD(T)": 3.95}, {"member": "e⁻ + Hf(NH2)4 → Hf(NH2)3⁻ + NH2", "ωB97M-V": 4.42, "PBE0-D3(BJ)": 4.26, "r²SCAN-D4": 4.26, "B2GP-PLYP-D3(BJ)": 4.28, "CCSD(T)": 4.12}, {"member": "e⁻ + V(NH2)4 → V(NH2)3⁻ + NH2", "note": "CCSD(T) is unsure, since its triples move it by 0.78 eV for this value.", "ωB97M-V": 2.65, "PBE0-D3(BJ)": 2.75, "r²SCAN-D4": 3.11, "B2GP-PLYP-D3(BJ)": 2.97, "CCSD(T)": 2.98}, {"member": "e⁻ + Nb(NH2)4 → Nb(NH2)3⁻ + NH2", "note": "The doublet of Nb(NH2)3⁻ lies too close to its quartet to be sure of its spin.", "ωB97M-V": 3.83, "PBE0-D3(BJ)": 3.7, "r²SCAN-D4": 3.68, "B2GP-PLYP-D3(BJ)": 3.86, "CCSD(T)": 3.75}, {"member": "e⁻ + Ta(NH2)4 → Ta(NH2)3⁻ + NH2", "note": "In the reference determinant of CCSD(T), Ta(NH2)3⁻ is a mixture of spins (⟨S²⟩ is 1.12, against 0.75 for a pure doublet), which makes CCSD(T) and B2GP-PLYP-D3(BJ) less sure.", "ωB97M-V": 4.08, "PBE0-D3(BJ)": 3.96, "r²SCAN-D4": 3.89, "B2GP-PLYP-D3(BJ)": 4.13, "CCSD(T)": 3.8}, {"member": "e⁻ + Mo(NH2)4 → Mo(NH2)3⁻ + NH2", "note": "In the reference determinant of CCSD(T), Mo(NH2)3⁻ is a mixture of spins (⟨S²⟩ is 2.49, against 2.00 for a pure triplet), which makes CCSD(T) and B2GP-PLYP-D3(BJ) less sure.", "ωB97M-V": 2.73, "PBE0-D3(BJ)": 2.66, "r²SCAN-D4": 2.56, "B2GP-PLYP-D3(BJ)": 2.89, "CCSD(T)": 2.62}, {"member": "e⁻ + Si(NH2)4 → Si(NH2)3⁻ + NH2", "ωB97M-V": 4.11, "PBE0-D3(BJ)": 4.04, "r²SCAN-D4": 3.98, "B2GP-PLYP-D3(BJ)": 4.13, "CCSD(T)": 4.08}, {"member": "e⁻ + Ge(NH2)4 → Ge(NH2)3⁻ + NH2", "ωB97M-V": 2.23, "PBE0-D3(BJ)": 2.23, "r²SCAN-D4": 2.1, "B2GP-PLYP-D3(BJ)": 2.3, "CCSD(T)": 2.3}, {"member": "e⁻ + Sn(NH2)4 → Sn(NH2)3⁻ + NH2", "ωB97M-V": 1.14, "PBE0-D3(BJ)": 1.1, "r²SCAN-D4": 0.94, "B2GP-PLYP-D3(BJ)": 1.09, "CCSD(T)": 1.13}], "agreement": {"margin": 0.05, "all methods": {"on_each_member's_sign": {"agree": 10, "disagree": 0}, "on_each_pair's_order": {"agree": 37, "disagree": 5, "too_close_to_tell": 3}}, "PBE0-D3(BJ) against ωB97M-V": {"on_each_member's_sign": {"agree": 10, "disagree": 0}, "on_each_pair's_order": {"agree": 41, "disagree": 1, "too_close_to_tell": 3}, "mean_difference": -0.054, "mean_absolute_difference_as_percent_of_the_mean_size": 2.7, "mean_absolute_difference_in_changes_between_members_as_percent_of_their_mean_size": 8.4}, "r²SCAN-D4 against ωB97M-V": {"on_each_member's_sign": {"agree": 10, "disagree": 0}, "on_each_pair's_order": {"agree": 41, "disagree": 2, "too_close_to_tell": 2}, "mean_difference": -0.069, "mean_absolute_difference_as_percent_of_the_mean_size": 5.7, "mean_absolute_difference_in_changes_between_members_as_percent_of_their_mean_size": 15.6}, "B2GP-PLYP-D3(BJ) against ωB97M-V": {"on_each_member's_sign": {"agree": 10, "disagree": 0}, "on_each_pair's_order": {"agree": 40, "disagree": 4, "too_close_to_tell": 1}, "mean_difference": 0.062, "mean_absolute_difference_as_percent_of_the_mean_size": 3.8, "mean_absolute_difference_in_changes_between_members_as_percent_of_their_mean_size": 15.2}, "CCSD(T) against ωB97M-V": {"on_each_member's_sign": {"agree": 10, "disagree": 0}, "on_each_pair's_order": {"agree": 38, "disagree": 4, "too_close_to_tell": 3}, "mean_difference": -0.045, "mean_absolute_difference_as_percent_of_the_mean_size": 5.0, "mean_absolute_difference_in_changes_between_members_as_percent_of_their_mean_size": 20.0}}}]}